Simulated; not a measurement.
{"formula": "Sr2Cu(BO3)2", "space_group": "C2/m", "property": "magnetic ordering temperature, exchange couplings and magnons", "method": {"name": "r²SCAN+U (U = 3 eV on Cu) fit to collinear orders' energies, with a classical Monte Carlo", "program": "The DFT code and UppASD 6.0.2", "known_error": "Our tests had too few crystals with such spins to give its error."}, "notes": ["The couplings are from the energies of collinear orders, with the relaxed crystal held. 10 runs were made, in cells of up to 22 atoms. The k-meshes have 36 to 50 points.", "They are fitted to E = −Σ J e·e over pairs of unit vectors, so a positive J favours parallel spins. There are 5 couplings, out to 7.7 Å, which take in those of longer bonds. They have as many terms as there are energies, so nothing tests the fit.", "Without a U, this fit gave KCuF₃ five times its measured temperature, so with spins on Cu its temperatures may be far too high.", "The Curie–Weiss temperature is much rougher than an ordering temperature, and can have the wrong sign where couplings compete.", "A coupling's neighbours are the number of such pairs that an atom of its first site has, on average.", "With the same couplings, quantum spins S would have mean-field and Curie–Weiss temperatures (S + 1)/S times as large as these classical ones.", "With a U the couplings and magnons may still be too strong. Classical spins order too low, which can hide that in the temperature.", "The remaining notes are on the crystal's structure and ground state.", "In our tests on ten oxides and oxychlorides of divalent Cu, the gap in r²SCAN with a U missed measured ones by 0.4 eV on average, and was from 1.0 too narrow to 0.4 too wide.", "r²SCAN+U can choose the wrong magnetic order, or give one to a crystal that really has none."], "caution": "Some of these results are doubtful; see the notes after them.", "values": {"neel_temperature_K": null, "mean_field_temperature_K": 130, "curie_weiss_temperature_K": -130, "model_keeps_the_order": true, "magnon_bandwidth_meV": 67, "fastest_magnon_speed_km_per_s": 51, "mean_spins_with_what_they_induce_μB": {"Cu": 1.0}, "chief_couplings": [{"pair": "Cu–Cu", "distance_Å": 4.99, "neighbours": 2, "spins": "opposed", "J_meV": -16.7}, {"pair": "Cu–Cu", "distance_Å": 5.51, "neighbours": 4, "spins": "half opposed", "J_meV": 0.0}, {"pair": "Cu–Cu", "distance_Å": 5.89, "neighbours": 2, "spins": "opposed", "J_meV": -0.03}, {"pair": "Cu–Cu", "distance_Å": 6.31, "neighbours": 4, "spins": "half opposed", "J_meV": 0.0}, {"pair": "Cu–Cu", "distance_Å": 7.72, "neighbours": 4, "spins": "parallel", "J_meV": 0.02}]}, "structure": {"cell": {"a": 9.834, "b": 4.993, "c": 5.886, "beta": 115.84}, "sites": [["Sr", "4i", 0.1992, 0, 0.6943], ["Cu", "2a", 0, 0, 0], ["B", "4i", 0.4719, 0, 0.2344], ["O", "4i", 0.3222, 0, 0.1702], ["O", "8j", 0.0539, 0.263, 0.271]], "relaxed_in": "r²SCAN+U (U = 3 eV on Cu)", "starting_structure": "a calculated one from the Alexandria database"}, "ground_state": {"method": "r²SCAN+U", "program": "dft", "energy_above_hull_meV_per_atom": 6, "magnetic_order": "antiferromagnetic"}, "notes_on_the_results": {"notes": ["All of one atom's couplings add up to: Cu +33.6 meV. In such a sum each counts as positive where it favours this order. In the model, parallel spins lie 34 meV per spin above this order, with the structure held.", "In the model this order is stable against every small turn, so no spiral, canting or other order lies lower.", "In a classical Monte Carlo (UppASD) it orders at 11 K, against 130 K in mean field. Its couplings of over a twentieth of the strongest join the spins only into chains. The Monte Carlo's figure then rests on what little holds the order together, and on the shape of the sample that was simulated, so it isn't given as a value. Whether and where the real crystal orders would also depend on quantum fluctuations and on the anisotropy, which is left out.", "The magnons are from linear spin-wave theory without anisotropy. The long waves' speed in the slowest direction couldn't be settled.", "The remaining notes are on the crystal's structure and ground state.", "The crystal lies 6 meV per atom above another structure of this formula, a measured one (COD 1510650) in space group P2_1/c."]}, "run_times": {"this_property": ["r²SCAN+U single point, 8 runs (22 atoms, spin-polarised): from 7 s (50 k-points) to 12 s (40 k-points) on 16 vCPUs, summing to 80 s.", "r²SCAN+U single point, 2 runs (22 atoms, 36 k-points, spin-polarised): 13 to 18 s each on 4 vCPUs (AMD EPYC).", "UppASD, classical Heisenberg Monte Carlo temperature scan with the model's ground state and spin waves (2 spins and 16 couplings per cell, supercells of some thousands of spins): 22 s on 16 vCPUs (AMD EPYC).", "Together these used 29 vCPU-minutes."]}}